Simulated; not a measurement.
{"formula": "Fe3Pt4Ga", "space_group": "Pmmm", "property": "magnetic ground state among collinear orders", "method": {"name": "r²SCAN", "program": "dft", "known_error": "On metals of V to Ni other than oxides and halides in our tests, it told rightly whether a magnet has a net moment or is an antiferromagnet in 82 of 96, made strong magnets' net moments 14% too large on average, and gave moments to 13 of 22 that have no magnetic order. Its competing phases and elements may have used any of our builds. Put on one zero, their energies agreed within 0.13 meV per atom in nine of ten, but about one magnetic run in fifty ended in another state."}, "notes": ["The moments are spins alone, and a site's is that within a sphere whose radius is about 0.4 of its atom's shortest bond.", "A label such as Fe1 counts that element's sites, in the structure's order.", "The values with spin–orbit coupling rest on a further run, with no atom moved and the spins started along c. All the others leave it out.", "Moments that are too large can reverse the polarisation's sign, as they do in iron.", "r²SCAN puts the magnetic metals Cr, Fe and Co too low in energy beside many of their compounds, so one that has been made can seem unstable, most of all where that element is among its competing phases.", "In our tests r²SCAN made most magnetic metals' net moments too large, a few by over half. A weak moment can be several times too large, and even a large one may not be real."], "caution": "Some of these results are doubtful; see the notes after them.", "structure": {"cell": {"a": 3.683, "b": 3.926, "c": 7.817}, "sites": [["Fe", "1a", 0, 0, 0], ["Fe", "2r", 0, 0.5, 0.2393], ["Pt", "1f", 0.5, 0.5, 0], ["Pt", "1h", 0.5, 0.5, 0.5], ["Pt", "2s", 0.5, 0, 0.2482], ["Ga", "1c", 0, 0, 0.5]], "relaxed_in": "r²SCAN", "starting_structure": "a calculated one from the Alexandria database"}, "values": {"magnetic_order": "ferromagnetic", "kind_of_order_is_decided_in_this_method": true, "net_moment_μB_per_formula_unit": 10.79, "magnetisation_T": 1.11, "site_moments_μB": {"Fe1": 3.24, "Fe2": 3.32, "Pt1": 0.42, "Pt2": 0.23, "Pt3": 0.32, "Ga": -0.05}, "spin_polarisation_at_fermi_level_percent": -52, "with_spin_orbit": {"sizes_of_spin_moments_μB": {"Fe": 3.28, "Pt": {"from": 0.23, "to": 0.41}}, "net_spin_moment_μB_per_formula_unit": 10.76}, "without_it_on_the_same_k_points": {"sizes_of_spin_moments_μB": {"Fe": 3.29, "Pt": {"from": 0.23, "to": 0.42}}, "net_spin_moment_μB_per_formula_unit": 10.81}, "list_of_orders": [{"order": "parallel spins", "energy_meV_per_magnetic_atom": 0}, {"order": "spins opposed in none of the Fe1–Fe2 pairs at 2.71 Å, all of the Fe1–Fe1 pairs at 3.68 Å and none of the Fe2–Fe2 pairs at 4.08 Å", "energy_meV_per_magnetic_atom": 23}, {"order": "spins opposed in none of the Fe1–Fe2 pairs at 2.71 Å, none of the Fe1–Fe1 pairs at 3.68 Å and all of the Fe2–Fe2 pairs at 4.08 Å", "energy_meV_per_magnetic_atom": 25}, {"order": "spins opposed in all of the Fe1–Fe2 pairs at 2.71 Å, all of the Fe1–Fe1 pairs at 3.68 Å and none of the Fe2–Fe2 pairs at 4.08 Å", "energy_meV_per_magnetic_atom": 60}]}, "ground_state": {"method": "r²SCAN", "program": "dft", "energy_above_hull_meV_per_atom": 31}, "notes_on_the_results": {"notes": ["By their coarse meshes of k-points, the list's energies can be several meV off.", "The polarisation is averaged over about 0.1 eV, and is negative since it favours the minority spin.", "This is the lowest state found from 19 collinear starts. The list's distances and energies, per Fe, are from rougher runs with fewer k-points, on the structure relaxed from parallel spins. With the two compared states relaxed and with the full k-points, the best other state lies 19.3 meV per Fe higher. The list leaves out further states, from +43 up."]}}